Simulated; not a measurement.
{"formula": "Y3GaS6", "space_group": "Cmc2_1", "property": "point defect", "of": {"defect": "V on Ga's site"}, "method": {"name": "HSE06 supercell at one k-point, with the atoms held where r²SCAN left them after a search in PBEsol, and corrected for its size", "program": "VASP 6.6.1, with our DFT code for the band gap and the permittivities, and pydefect 0.10.1 for the correction", "known_error": "Twelve levels of V to Ni in five semiconductors, none an oxide or halide, lay 0.2 eV too near the valence band on average and up to 0.75."}, "notes": ["Charges from +2 to −4 were calculated, in a supercell of 60 atoms whose images lie 10.7 Å apart. There, at one mean-value k-point, away from Γ, VASP relaxed 38 defect structures with PBEsol, and then, with r²SCAN, the best at each charge that the defect held. A relaxation stops, often at its first step in the second functional, once it is predicted to gain under 4 meV more in the first or 8 meV in the second, and that gain is counted. One that runs out of steps may have up to 50 meV left. The size correction (after Kumagai and Oba) uses a static permittivity of 12.3 to 13.3 by axis.", "Where V has a partly filled d or f shell, its levels are less sure, since its structures and spins come from semilocal functionals, and a hybrid too can misplace such a shell.", "Only the nearest neighbours are listed, so longer bonds may be left out.", "The remaining notes are on the crystal's structure and ground state.", "The gap in r²SCAN is typically 20 to 30% too narrow, by our tests."], "caution": "Some of these results are doubtful; see the notes after them.", "values": {"host_band_gap_eV": 3.1, "stable_charges": [2, 1, 0, -1], "transition_levels": [{"charges": "+2/+1", "above_valence_band_eV": 0.3, "below_conduction_band_eV": 2.79}, {"charges": "+1/0", "above_valence_band_eV": 0.75, "below_conduction_band_eV": 2.34}, {"charges": "0/-1", "above_valence_band_eV": 2.24, "below_conduction_band_eV": 0.85}]}, "structure": {"cell": {"a": 10.694, "b": 13.287, "c": 6.451}, "sites": [["Y", "4a", 0, 0.0984, 0], ["Y", "8b", 0.185, 0.4002, 0.0875], ["Ga", "4a", 0, 0.2996, 0.6251], ["S", "4a", 0, 0.2832, 0.2758], ["S", "4a", 0, 0.459, 0.7691], ["S", "8b", 0.1626, 0.03, 0.2928], ["S", "8b", 0.1647, 0.2331, 0.8025]], "relaxed_in": "r²SCAN", "starting_structure": "a calculated one from the Materials Project"}, "ground_state": {"method": "r²SCAN", "program": "our DFT code", "energy_above_hull_meV_per_atom": 0, "magnetic_order": "none"}, "notes_on_the_results": {"notes": ["VASP then ran HSE06 on seven of the defect's structures and on the perfect cell, with the atoms held. Those are the states that were stable in r²SCAN or might become so, with any other spin that lay lowest in PBEsol but that neither of the two could hold, and the hybrid hasn't tested any other charge. The valence-band top is the perfect cell's highest level, moved by r²SCAN's step from its k-point to the true top, and the gap of 3.1 eV is HSE06's by our DFT code.", "As the Fermi level rises through the gap, the defect's charge goes from +2 to +1, then 0, then −1. (+2/+1) lies 0.30 eV above the valence-band top and 2.79 eV below the conduction-band bottom. (+1/0) lies 0.75 eV above the valence-band top and 2.34 eV below the conduction-band bottom. (0/−1) lies 2.24 eV above the valence-band top and 0.85 eV below the conduction-band bottom.", "Counting from the valence-band top, the study from r²SCAN's energies, in the same gap, has (+2/+1) at 0.73 eV; (+1/0) at 1.09 eV; (0/−1) at 2.35 eV.", "At a charge of +2, it has 4 S at 2.13 to 2.18 Å, where Ga had 4 S at 2.26 to 2.31 Å. At a charge of +1, with one unpaired electron and 86% of the atoms' spin on one V, it has 4 S at 2.21 to 2.25 Å, where Ga had 4 S at 2.26 to 2.31 Å. At a charge of 0, with two unpaired electrons and 93% of the atoms' spin on one V, it has 4 S at 2.29 to 2.33 Å, where Ga had 4 S at 2.26 to 2.31 Å. At a charge of −1, with three unpaired electrons and 93% of the atoms' spin on one V, it has 4 S at 2.38 Å, where Ga had 4 S at 2.26 to 2.31 Å.", "In HSE06 some of the charge is in a band at a charge of −4, so that state is left out.", "HSE06 often makes so wide a gap too narrow, by a few tenths of an eV or, in the widest, by over 2 eV, so levels may lie further from one edge or both than is given, and one just inside the true gap may be missed."]}, "run_times": {"this_property": ["Our DFT code, r²SCAN single point (20 atoms, 24 k-points): 18 s on 4 vCPUs (AMD EPYC).", "Our DFT code, HSE06 single point with band energies (20 atoms, 36 k-points, bands at 3 k-points): 2.4 min on 32 vCPUs (AMD EPYC).", "Our DFT code, r²SCAN single point with band energies (20 atoms, 54 k-points, bands at 4 k-points): 39 s on 4 vCPUs (AMD EPYC).", "Our DFT code, r²SCAN DFPT Γ-point phonons, permittivity and Born charges with their ground state (20 atoms, 48 k-points, further k-points of its own for the field's response): 91 s on 16 vCPUs (AMD EPYC).", "pydefect, finite-size charge corrections, 44 runs: 2 to 3 s each on 4 vCPUs, summing to 98 s.", "Its runs, timed or not, include those on the perfect crystal, and the semilocal search for the defect's structures."]}}